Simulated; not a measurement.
{"formula": "C5N5S3Cl", "space_group": "P2_1/c", "property": "orbital make-up of the electronic states", "method": {"name": "r²SCAN+rVV10, with Löwdin's projections of the states", "program": "our DFT code", "known_error": "In our tests on 61 crystals, our DFT code and VASP agreed within 0.05 eV on a centre and 1 point on a share nine times in ten, but another choice of orbitals often changes a share by 10 to 60% of itself, and typically moves a centre by 0.1 eV, or by 0.3 for an early metal's d and 0.7 for a metal's p."}, "notes": ["Our DFT code projects the states on free atoms' orbitals, made orthogonal by Löwdin's method, and our own script averages over energy, so counts and shares are approximate.", "A shell's centre is the mean energy of the middle 80% of its filled states, over all its element's atoms, and its marks are the means around their 10% and 90% points. Its count includes its share of the bonds, so a formally empty shell has one too.", "Energies are from the valence-band top, and states are counted down to −12 eV. A shell may have gaps between its marks, so its centre is a mean and needn't be a level. Weight in a distant band can pull a mark far out, and the centre too.", "The shares of the highest filled and the lowest empty state are means over any states that are degenerate with them. Those within 0.3 eV can differ, since a flatter band nearby can outweigh that state.", "The rest of the states lies in shells that aren't named, such as most elements' outer s, or in no orbital, as between the atoms."], "caution": "Some of these results are doubtful; see the notes after them.", "structure": {"cell": {"a": 10.795, "b": 6.05, "c": 13.628, "beta": 89.86}, "sites": [["C", "4e", 0.1929, 0.019, 0.2924], ["C", "4e", 0.2036, 0.5401, 0.4434], ["C", "4e", 0.2093, 0.2088, 0.3509], ["C", "4e", 0.2357, 0.0136, 0.6038], ["C", "4e", 0.2616, 0.6826, 0.0465], ["N", "4e", 0.1797, 0.6382, 0.7453], ["N", "4e", 0.1761, 0.7261, 0.4916], ["N", "4e", 0.3125, 0.0625, 0.946], ["N", "4e", 0.3191, 0.106, 0.6575], ["N", "4e", 0.3158, 0.2487, 0.8942], ["S", "4e", 0.0953, 0.097, 0.8711], ["S", "4e", 0.4138, 0.7286, 0.5614], ["S", "4e", 0.4549, 0.5111, 0.1562], ["Cl", "4e", 0.0888, 0.1198, 0.6002]], "relaxed_in": "r²SCAN+rVV10", "starting_structure": "a measured one from the Crystallography Open Database"}, "values": {"filled_shells": {"C 2p": {"electrons_per_atom": 2.2, "centre_eV": -5.83, "lower_mark_eV": -10.4, "upper_mark_eV": -2.0}, "N 2p": {"electrons_per_atom": 3.4, "centre_eV": -4.17, "lower_mark_eV": -8.9, "upper_mark_eV": -1.4}, "S 3p": {"electrons_per_atom": 3.6, "centre_eV": -3.98, "lower_mark_eV": -7.9, "upper_mark_eV": -1.1}, "Cl 3p": {"electrons_per_atom": 5.0, "centre_eV": -3.68, "lower_mark_eV": -7.3, "upper_mark_eV": -1.9}}, "shares_within_0.3_eV_of_the_valence_band_top_percent": {"S 3p": 46, "N 2p": 35, "C 2p": 14, "Cl 3p": 4, "the rest": 1}, "shares_within_0.3_eV_of_the_conduction_band_bottom_percent": {"C 2p": 34, "S 3p": 33, "N 2p": 29, "Cl 3p": 1, "the rest": 3}, "shares_of_the_highest_filled_state_percent": {"S 3p": 43, "N 2p": 39, "C 2p": 14, "Cl 3p": 3, "the rest": 1}, "shares_of_the_lowest_empty_state_percent": {"C 2p": 35, "S 3p": 31, "N 2p": 30, "Cl 3p": 1, "the rest": 3}}, "ground_state": {"method": "r²SCAN+rVV10", "program": "our DFT code", "energy_above_hull_meV_per_atom": 357, "magnetic_order": "none"}, "notes_on_the_results": {"notes": ["What a shell has below the lowest energy that is counted, as in the 2s bands of N, O and F, is left out, so its count can be short. That limit may run through a band here, so the marks and centres of C 2p may depend on it.", "The remaining notes are on the crystal's structure and ground state.", "In our tests on crystals of molecules, so narrow a gap in r²SCAN+rVV10 was typically 25 to 40% narrower than HSE06's, which may itself be too narrow."]}, "run_times": {"this_property": ["Our DFT code, r²SCAN+rVV10 single point with density of states (56 atoms, 36 k-points, 216-point k-mesh for the density of states): 3.2 min on 16 vCPUs (Intel Xeon)."]}}